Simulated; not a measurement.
{"formula": "Ni3In", "space_group": "Pmmn", "property": "relaxed structure and formation energy", "method": {"name": "r²SCAN", "program": "dft", "known_error": "On magnetic metals in our tests, it missed measured formation enthalpies by 0.08 eV per atom and volumes by 2% on average. Its competing phases and elements may have used any of our builds. Put on one zero, their energies agreed within 0.13 meV per atom in nine of ten, but about one magnetic run in fifty ended in another state."}, "notes": ["A learned potential took the relaxation's first steps, and DFT finished it. No distortion of lower symmetry was looked for, except any that an order of spins or orbitals brings, so the crystal may be unstable against one.", "The hull is built from a list of measured and predicted phases of these elements, in the same method. Most of those were relaxed by a learned potential and then loosely by DFT, which in a few left the potential's cell as it was.", "In our tests the cohesive energies of 22 transition metals missed by 0.4 eV per atom on average, and a compound carries its elements' errors in proportion.", "The states at the Fermi level are averaged over about 0.1 eV.", "A label such as Ni1 counts that element's sites, in the structure's order.", "The formation energy is relative to ferromagnetic fcc Ni and tetragonal In."], "caution": "Some of these results are doubtful; see the notes after them.", "structure": {"origin_choice": 2, "cell": {"a": 4.202, "b": 5.271, "c": 4.573}, "sites": [["Ni", "2a", 0.25, 0.25, 0.2055], ["Ni", "4e", 0.25, 0.5068, 0.6566], ["In", "2b", 0.25, 0.75, 0.156]], "relaxed_in": "r²SCAN", "before_relaxation": {"source": "a calculated one from the Alexandria database", "space_group": "Pmmn", "origin_choice": 2, "cell": {"a": 4.255, "b": 5.347, "c": 4.604}, "sites": [["Ni", "2a", 0.25, 0.25, 0.2041], ["Ni", "4e", 0.25, 0.5046, 0.6585], ["In", "2b", 0.25, 0.75, 0.1575]]}}, "values": {"formation_energy_eV_per_atom": -0.041, "energy_above_hull_meV_per_atom": 70, "cohesive_energy_eV_per_atom": 4.13, "band_gap_eV": 0.0, "states_at_fermi_level_per_eV_per_atom": 0.87, "unenhanced_sommerfeld_coefficient_mJ_per_K2_per_mol_of_atoms": 2.06, "density_g_per_cm3": 9.54, "volume_Å3_per_atom": 12.66, "magnetic_order": "antiferromagnetic", "kind_of_order_is_decided_in_this_method": true, "net_moment_μB_per_formula_unit": 0.0, "dimensions_of_bonding": 3, "is_polar": false, "nearest_neighbours_Å": {"Ni–Ni": 2.47, "Ni–In": 2.62}, "neighbours": {"Ni1": "8 Ni (2 at 2.47, 4 at 2.54 and 2 at 2.85 Å) and 4 In (2 at 2.64 and 2 at 2.67 Å) [anticuboctahedron]", "Ni2": "8 Ni at 2.47 to 2.85 Å and 4 In (2 at 2.62 and 2 at 2.64 Å) [anticuboctahedron]", "In": "12 Ni (4 at 2.62, 6 at 2.64 and 2 at 2.67 Å) [anticuboctahedron]"}, "shortest_distances_of_other_pairs_Å": {"In–In": 3.66}, "lowest_mixture_of_other_formulas": [{"formula": "NiIn", "space_group": "P6/mmm", "share_of_atoms": 0.5, "formation_energy_eV_per_atom": -0.222, "structure_is_from": "the Materials Project"}, {"formula": "Ni", "share_of_atoms": 0.5}], "energy_above_that_mixture_meV_per_atom": 70}, "measured": ["Measured on InNi3 (P63/mmc): Sommerfeld coefficient 12.9 mJ/(K² mol of atoms) (with the phonons' share taken from Ni₃Sn, at a low temperature, from the heat capacity, on a sintered polycrystal).", "Measured on InNi3 (P63/mmc): band gap 0 eV (a metal, no gap).", "Measured on InNi3 (P63/mmc): formation enthalpy -46.93 kJ/mol, or -0.1216 eV/atom (298.15 K, experimental value quoted from Schmid).", "Measured on InNi3 (P63/mmc): formation enthalpy -46.93 kJ/mol (298.15 K, experimental value quoted from Schmid)."], "notes_on_the_results": {"notes": ["Another structure of this formula, one from the Materials Project in space group P6_3/mmc, lies 19 meV per atom below the crystal. That structure has a formation energy of −0.060 eV per atom and 12.7 Å³ per atom, and is listed with 8 atoms in its primitive cell. On its own mesh of k-points, that structure's gap is zero in r²SCAN. The Materials Project or the COD lists a sample in that space group.", "DFT often gives a metal weak moments that the real one lacks, so this one's may not be real."]}, "run_times": {"relaxation_and_ground_state": ["The learned potential PET-OMat, first guess at the structure, which DFT may not use (8 atoms): 9 s on 4 vCPUs (AMD EPYC).", "r²SCAN single point, 11 runs (8 atoms): from 12 s (420 k-points, light settings) to 71 s (420 k-points, spin-polarised, light settings) on 4 vCPUs (Intel Xeon), summing to 7.3 min.", "r²SCAN single point, 21 runs (spin-polarised): from 11 s (16 atoms, 210 k-points, light settings) to 42 s (8 atoms, 420 k-points, light settings) on 16 vCPUs, summing to 8.3 min.", "r²SCAN relaxation (8 atoms, 360 k-points, spin-polarised, 6 steps): 17 s on 16 vCPUs (Intel Xeon).", "r²SCAN single point (8 atoms, 420 k-points, spin-polarised, light settings): 3.2 min on 4 vCPUs (Intel Xeon).", "r²SCAN single point with band energies (16 atoms, 432 k-points, bands at 210 k-points, spin-polarised): 76 s on 16 vCPUs (Intel Xeon).", "Together these used 3.3 vCPU-hours."]}}